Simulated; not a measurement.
{"formula": "C4H12Cl3N4O2Rh", "space_group": "P-1", "property": "spin–orbit splittings at the band edges", "method": {"name": "r²SCAN with spin–orbit coupling", "program": "dft", "known_error": "In our tests on 11 semiconductors with no atom heavier than tellurium, r²SCAN's split-off energies were typically 5% under the measured ones (in Carrier and Wei, arXiv:cond-mat/0403409), while its gaps are usually too narrow, and its spin splittings have had only one test against measurement (Sakano et al., arXiv:1205.3005)."}, "notes": ["The bands, and so the gap, were made self-consistent with spin–orbit coupling, with no atom moved.", "The crystal has an inversion, which with time reversal keeps every level twofold, so no band's spins are split.", "Coordinates of k are in the reciprocal axes of the conventional cell.", "The remaining notes are on the crystal's structure and ground state.", "In a crystal of molecules, the gap in r²SCAN+rVV10 was typically 35 to 45% narrower than by G₀W₀ in our tests."], "values": {"r²SCAN_gap_without_the_coupling_eV": 2.87, "r²SCAN_gap_with_the_coupling_eV": 2.84, "valence_top_at": "zone-boundary point k = (0, 0.5, 0.5)", "conduction_bottom_at": "zone-boundary point k = (0.5, 0.5, 0.5)", "valence_spin_splitting_meV": 0, "valence_spin_splitting_coefficient_α_eV_Å": 0, "conduction_spin_splitting_meV": 0, "conduction_spin_splitting_coefficient_α_eV_Å": 0}, "structure": {"cell": {"a": 8.354, "b": 8.392, "c": 8.566, "alpha": 87.77, "beta": 79.98, "gamma": 81.58}, "sites": [["Rh", "1a", 0, 0, 0], ["Rh", "1g", 0, 0.5, 0.5], ["C", "2i", 0.2702, 0.4025, 0.6552], ["C", "2i", 0.3314, 0.8676, 0.903], ["C", "2i", 0.413, 0.3155, 0.7181], ["C", "2i", 0.496, 0.8065, 0.8146], ["O", "2i", 0.2485, 0.5612, 0.6814], ["O", "2i", 0.3198, 0.8458, 0.0598], ["N", "2i", 0.1036, 0.6465, 0.6238], ["N", "2i", 0.1511, 0.8883, 0.1442], ["N", "2i", 0.1731, 0.3426, 0.5815], ["N", "2i", 0.207, 0.934, 0.8445], ["H", "2i", 0.0281, 0.6875, 0.7279], ["H", "2i", 0.1234, 0.7765, 0.1865], ["H", "2i", 0.1486, 0.743, 0.5607], ["H", "2i", 0.1687, 0.9507, 0.2403], ["H", "2i", 0.199, 0.2216, 0.5583], ["H", "2i", 0.224, 0.9476, 0.7231], ["H", "2i", 0.3887, 0.322, 0.8473], ["H", "2i", 0.4076, 0.1532, 0.1321], ["H", "2i", 0.4349, 0.1901, 0.6823], ["H", "2i", 0.4931, 0.1531, 0.3086], ["H", "2i", 0.523, 0.3709, 0.6746], ["H", "2i", 0.5152, 0.675, 0.8197], ["Cl", "2i", 0.0927, 0.2442, 0.0353], ["Cl", "2i", 0.1949, 0.5362, 0.2747], ["Cl", "2i", 0.2402, 0.9724, 0.4729]], "relaxed_in": "r²SCAN+rVV10", "starting_structure": "a measured one from the Crystallography Open Database"}, "ground_state": {"method": "r²SCAN+rVV10", "program": "dft", "energy_above_hull_meV_per_atom": 253, "magnetic_order": "none"}, "notes_on_the_results": {"notes": ["Without the coupling, neither edge is a threefold level that lies clear of the other bands, so no split-off energy is given."]}, "run_times": {"this_property": ["r²SCAN single point, 2 runs (52 atoms): 9 s (3×3×3 k-mesh) and 21 s (80 k-points) on 16 vCPUs (AMD EPYC).", "r²SCAN single point with band energies, 2 runs (52 atoms, 3×3×3 k-mesh): 23 s (bands at 60 k-points) and 26 s (bands at 79 k-points) on 16 vCPUs.", "r²SCAN+SOC single point with band energies (52 atoms, 3×3×3 k-mesh, with a search for the band edges over many further k-points): 27 s on 16 vCPUs (Intel Xeon).", "Together these used 28 vCPU-minutes."]}}